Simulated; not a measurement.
{"formula": "ScPtAl5", "space_group": "P4/mmm", "property": "plasma frequency and Fermi velocity", "method": {"name": "r²SCAN", "program": "The DFT code and BoltzTraP2 26.3.1", "known_error": "In our tests on 28 metals, its plasma frequencies missed the measured ones by 13% in the median and were mostly too high, most of all in the magnets Fe and FeSn, at 1.7 and 2.6 times the measured."}, "notes": ["BoltzTraP2 interpolated the bands from 405 irreducible k-points. The sums over the Fermi surface are at 300 K, without spin–orbit coupling. The plasma frequency is Drude's, unscreened. All electrons are taken to have one mean free path λ, which isn't calculated. Correlations that make electrons heavier are left out."], "values": {"plasma_frequency_eV": 5.14, "rms_fermi_velocity_1e5_m_per_s": 7.63, "resistivity_times_mean_free_path_1e-16_ohm_m2": 15.0, "lowest_plasma_frequency_eV": 3.85, "highest_plasma_frequency_eV": 5.67, "resistivity_times_mean_free_path_along_best_axis_1e-16_ohm_m2": 12.4, "resistivity_times_mean_free_path_along_worst_axis_1e-16_ohm_m2": 25.8}, "structure": {"cell": {"a": 4.228, "c": 6.721}, "sites": [["Sc", "1a", 0, 0, 0], ["Pt", "1b", 0, 0, 0.5], ["Al", "1c", 0.5, 0.5, 0], ["Al", "4i", 0, 0.5, 0.2912]], "relaxed_in": "r²SCAN", "starting_structure": "a calculated one from the Alexandria database"}, "ground_state": {"method": "r²SCAN", "program": "dft", "energy_above_hull_meV_per_atom": 37, "magnetic_order": "none"}, "notes_on_the_results": {"notes": ["The plasma frequency is 5.67 eV in the ab plane and 3.85 along c, with a root mean square of 5.14. On their own k-mesh, these sums have 0.30 states per eV and atom at the Fermi level.", "The resistivity times λ is 12.4 × 10⁻¹⁶ Ω m² in the ab plane and 25.8 along c, with a harmonic mean of 15.0."]}, "run_times": {"this_property": ["r²SCAN single point with band energies, 2 runs (7 atoms, 384 k-points): 8 s (bands at 75 k-points) and 10 s (bands at 168 k-points) on 4 vCPUs (AMD EPYC).", "r²SCAN single point with band energies, 3 runs (7 atoms, 384 k-points): from 8 s to 9 s (both of those: bands at 320 k-points) on 16 vCPUs (AMD EPYC), summing to 25 s.", "BoltzTraP2, band interpolation and Boltzmann transport, 3 runs (7 atoms, 5 bands): from 10 s (75 irreducible k-points) to 11 s (405 irreducible k-points) on 4 vCPUs (AMD EPYC), summing to 32 s.", "Together these used 10 vCPU-minutes."]}}